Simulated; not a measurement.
{"formula": "AgPtF6", "space_group": "P-1", "property": "relaxed structure and formation energy", "method": {"name": "r²SCAN", "program": "our DFT code", "known_error": "On oxides and halides in our tests, it missed measured formation enthalpies by 0.07 eV per atom and volumes by 1% on average. Its competing phases and elements may have used any of our builds. Put on one zero, their energies agreed within 0.13 meV per atom in nine of ten, but about one magnetic run in fifty ended in another state."}, "notes": ["The values with spin–orbit coupling rest on a further run, with no atom moved and the spins started along c. All the others leave it out. In our tests on six compounds, our DFT code and VASP differed by 0.01 eV per atom on average in the coupling's effect on the formation energy.", "The hull is built from a list of measured and predicted phases of these elements, in the same method. Most of those were relaxed by a learned potential and then loosely by DFT, which in a few left the potential's cell as it was.", "In our tests the cohesive energies of 22 transition metals missed by 0.4 eV per atom on average, and a compound carries its elements' errors in proportion.", "A label such as Ag1 counts that element's sites, in the structure's order.", "The formation energy is relative to fcc Ag, fcc Pt and F₂ molecules.", "Our list of phases has no other structure of this formula, so none was compared.", "Its two gaps alone don't show whether spin–orbit coupling has inverted the bands.", "r²SCAN can choose the wrong magnetic order, or give one to a crystal that really has none."], "caution": "Some of these results are doubtful; see the notes after them.", "structure": {"cell": {"a": 5.009, "b": 5.062, "c": 10.194, "alpha": 77.09, "beta": 77.55, "gamma": 60.73}, "sites": [["Ag", "1a", 0, 0, 0], ["Ag", "1h", 0.5, 0.5, 0.5], ["Pt", "2i", 0.2013, 0.2867, 0.2497], ["F", "2i", 0.0796, 0.6653, 0.8677], ["F", "2i", 0.1356, 0.4332, 0.634], ["F", "2i", 0.1516, 0.9529, 0.3623], ["F", "2i", 0.2659, 0.6228, 0.1367], ["F", "2i", 0.4669, 0.9833, 0.8657], ["F", "2i", 0.49, 0.2275, 0.3667]], "relaxed_in": "r²SCAN", "before_relaxation": {"source": "a guess, made by putting other elements into another crystal's structure, and relaxing or resizing it with learned potentials", "space_group": "R-3", "cell": {"a": 5.204, "c": 14.685}, "sites": [["Ag", "3a", 0, 0, 0], ["Pt", "3b", 0, 0, 0.5], ["F", "18f", 0.016, 0.3087, 0.4236]]}}, "values": {"formation_energy_eV_per_atom": -1.478, "energy_above_hull_meV_per_atom": 0, "cohesive_energy_eV_per_atom": 3.21, "band_gap_eV": 0.33, "gap_is_direct": false, "least_direct_gap_eV": 0.34, "density_g_per_cm3": 6.35, "volume_Å3_per_atom": 13.63, "magnetic_order": "ferromagnetic", "kind_of_order_is_decided_in_this_method": null, "net_moment_μB_per_formula_unit": 1.0, "formation_energy_with_spin_orbit_eV_per_atom": -1.499, "band_gap_with_spin_orbit_eV": 0.27, "dimensions_of_bonding": 3, "is_polar": false, "nearest_neighbours_Å": {"Pt–F": 1.91, "Ag–F": 2.12}, "neighbours": {"Ag1": "6 F (2 at 2.12, 2 at 2.23 and 2 at 2.41 Å) [AgF₆ octahedron, uneven bonds, angles 82 to 98°]", "Ag2": "6 F (2 at 2.15, 2 at 2.16 and 2 at 2.45 Å) [AgF₆ octahedron, uneven bonds, angles 85 to 95°]", "Pt": "6 F at 1.91 to 1.96 Å [PtF₆ octahedron]", "F1, F2, F4 and F6": "1 Pt at 1.93 to 1.96 Å and 1 Ag at 2.12 to 2.23 Å (Pt–F–Ag 126 to 135°)", "F3 and F5": "1 Pt at 1.91 to 1.92 Å and 1 Ag at 2.41 to 2.45 Å (Pt–F–Ag 132 to 136°)"}, "shortest_distances_of_other_pairs_Å": {"Ag–Pt": 3.7}, "lowest_mixture_of_other_formulas": [{"formula": "PtF4", "space_group": "Fdd2", "share_of_atoms": 0.625, "formation_energy_eV_per_atom": -1.44, "structure_is_from": "the Materials Project"}, {"formula": "AgF2", "space_group": "Pbca", "share_of_atoms": 0.375, "formation_energy_eV_per_atom": -1.328, "structure_is_from": "the Materials Project"}], "energy_above_that_mixture_meV_per_atom": -80}, "notes_on_the_results": {"notes": ["A learned potential took the first steps in at least one of the crystal's relaxations, and DFT finished the one that gave this structure. The crystal may be unstable against a distortion of lower symmetry.", "The starting structure has space group R-3 with 8 atoms in the primitive cell.", "Through its 6 F, each Ag shares corners with 6 Pt. Through its 6 F, Pt shares corners with 6 Ag.", "The band gap is indirect, from a point near k = (0.18, 0.15, 0.57) to the zone-boundary point k = (0, 0.5, 0). Both edges of the gap belong to the minority spin. The least direct gap within one spin lies at a point near k = (0.24, 0.21, −0.34). Here k is in the reciprocal axes of the conventional cell.", "Without a U, the gap in r²SCAN of a compound with moments on an open d shell can be several times too narrow.", "The search for the ground state also went on from the structure and moments of another calculation of this crystal, which had ended lower than its usual starts, and whose times aren't counted here. That calculation began from its own structure, in space group P-1, which may have been a measured one.", "An antiferromagnet with a longer period may be lower."]}, "run_times": {"relaxation_and_ground_state": ["The learned potential PET-MAD, first guess at the structure, which DFT may not use (8 atoms): 12 s on 4 vCPUs (AMD EPYC).", "Our DFT code, r²SCAN single point, 17 runs: from 9 s (8 atoms, 100 k-points, spin-polarised, light settings) to 2.0 min (16 atoms, 192 k-points, spin-polarised) on 4 vCPUs, summing to 9.3 min.", "Our DFT code, r²SCAN single point, 10 runs (spin-polarised): from 9 s (16 atoms, 100 k-points, light settings) to 39 s (16 atoms, 400 k-points) on 16 vCPUs (AMD EPYC), summing to 3.2 min.", "Our DFT code, r²SCAN relaxation, 2 runs (spin-polarised): 13 s (8 atoms, 432 k-points, 7 steps) and 2.2 min (16 atoms, 400 k-points, 13 steps) on 16 vCPUs (AMD EPYC).", "Our DFT code, r²SCAN relaxation, 2 runs (16 atoms, 96 k-points, spin-polarised): 45 s (2 steps) and 71 s (5 steps) on 4 vCPUs (Intel Xeon).", "Our DFT code, r²SCAN single point with band energies (16 atoms, 192 k-points, bands at 347 k-points, spin-polarised): 91 s on 16 vCPUs (Intel Xeon).", "Our DFT code, r²SCAN single point with band energies, 3 runs (16 atoms, spin-polarised): from 39 s (60 k-points, bands at 20 k-points) to 1.8 min (192 k-points, bands at 30 k-points) on 4 vCPUs (Intel Xeon), summing to 4.0 min.", "Our DFT code, r²SCAN+SOC single point with band energies (16 atoms, 60 k-points, bands at 20 k-points): 7.3 min on 4 vCPUs (Intel Xeon).", "Our DFT code, r²SCAN+SOC single point with band energies (16 atoms, 60 k-points, with a search for the band edges over many further k-points): 11 min on 16 vCPUs (Intel Xeon).", "Together these used 6.3 vCPU-hours."]}}